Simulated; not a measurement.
{"formula": "RhTe", "space_group": "P6_3/mmc", "property": "surface energy and work function", "of": {"face": "(1 0 -1 0)", "termination": "Te, with 2 Rh at 1.16 Å beneath it as cut"}, "method": {"name": "r²SCAN on a slab", "program": "dft", "known_error": "In our r²SCAN tests, work functions were 0.2 eV too low on average and up to 0.7 (37 faces of 16 crystals), and five elements' mean surface energies within 21% of measurement; compounds' are untested."}, "notes": ["The surface stress is rough: in our test on one face of a metal, it went from 0.8 to 1.9 N/m with the mesh and the thickness.", "The cut breaks 17.4 Rh–Te (2.72 Å) bonds per nm², for the two new faces together.", "The slab is bare and stoichiometric. A learned potential (PET-OMat) chose its cut and starting positions, from which r²SCAN relaxed it. A reconstruction may have been missed, and no other thickness was tried.", "The values leave out spin–orbit coupling.", "The remaining notes are on the crystal's structure and ground state.", "A real form can lie above another if it is made at high pressure or temperature. DFT can also misrank two forms, as r²SCAN puts rutile above anatase, and hcp Co above bcc."], "structure": {"cell": {"a": 4.021, "c": 5.708}, "sites": [["Rh", "2a", 0, 0, 0], ["Te", "2c", "1/3", "2/3", 0.25]], "relaxed_in": "r²SCAN", "starting_structure": "a measured one from the Crystallography Open Database", "slab": {"atoms": 16, "thickness_A": 13.9, "surface_cell": {"a": 4.02, "b": 5.71, "gamma": 90.0}}}, "values": {"surface_energy_J_per_m2": 0.52, "work_function_eV": 4.75, "tensile_surface_stress_averaged_over_directions_N_per_m": 1.2, "outer_atoms_move_out_from_slab_middle_A": {"Te": -0.11}}, "ground_state": {"method": "r²SCAN", "program": "dft", "energy_above_hull_meV_per_atom": 54, "magnetic_order": "none"}, "notes_on_the_results": {"notes": ["The remaining notes are on the crystal's structure and ground state.", "The crystal lies 54 meV per atom above another structure of this formula, one built by analogy with a form of Rh₂SnTe, in space group P2_1/c."]}, "run_times": {"this_property": ["The learned potential PET-OMat, first guess at the structure, which DFT may not use (4 atoms): 8 s on 4 vCPUs (Intel Xeon).", "The learned potential PET-OMat, screening and relaxations of candidate slabs, 3 runs (at most 112 atoms): from 21 s (1 face) to 2.3 min (13 faces) on 16 vCPUs, summing to 3.0 min.", "r²SCAN relaxation in a fixed cell, 3 runs (cell with vacuum): from 17 s (16 atoms, 63 k-points, 4 steps) to 2.0 min (24 atoms, 54 k-points, 8 steps) on 16 vCPUs (AMD EPYC), summing to 3.1 min.", "r²SCAN single point, 4 runs: from 17 s (8 atoms, 1,344 k-points) to 91 s (24 atoms, 112 k-points, cell with vacuum) on 16 vCPUs (AMD EPYC), summing to 3.4 min.", "r²SCAN single point, 2 runs: 38 s (4 atoms, 2,660 k-points) and 2.3 min (8 atoms, 1,540 k-points) on 4 vCPUs (AMD EPYC).", "Together these used 2.7 vCPU-hours.", "These runs were for 3 cuts of its faces together."]}}